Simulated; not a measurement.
{"material": "amorphous Ge₃₅As₂₆Se₃₉", "family": "infrared chalcogenide glasses", "design": {"base": "As", "second": "Se", "second_percent": 39, "third": "Ge", "third_percent": 35, "fourth": null, "fourth_percent": 0}, "nominal_atomic_percent": {"As": 26.0, "Ge": 35.0, "Se": 39.0}, "method": "One cell of this glass, which learned potentials quenched from the melt and DFT then relaxed. One cell's values scatter about the glass's. The melts were cooled under a load, which was chosen to bring six trial glasses near their measured densities. So fast a quench leaves more disorder than a real glass has, and the composition may really crystallise or unmix. VASP then calculated the cells in r²SCAN+rVV10 at one k-point, without spin. A cell counts as relaxed if no force is over 0.15 eV/Å. A learned potential proposes how the ions follow a strain or a field, and directions in which it slides are pinned. That can leave one cell's modulus a fifth too high. The moduli are Voigt's averages, an upper bound. Neighbours are counted within 0.4 Å of the sum of their covalent radii but not across four-membered rings, and their means are over the atoms. The mean bond length averages each kind of bond's median. The formation energy is from the elements' crystals and molecules, whose runs had their own cutoff and k-meshes, with no correction. The electrons' responses are plain r²SCAN's. The spectrum is of independent electrons on a finer mesh, with the empty bands raised by HSE06's shift. Tauc's line is fitted where α is 100,000 to 400,000 per cm. The index is at 1550 nm, from that spectrum alone. The index leaves out the defects' absorption, below the Tauc gap or under 0.25 eV in r²SCAN. A nearly gapless cell's index can be a fifth from the others'.", "check_against_measurements": {"summary": "Against measurements on chalcogenide films and glasses, this method's mean error, and its root-mean-square error in a change, were: density 3% low and 4% (32 cases, and 1 with no value); Young's modulus 14% low and 20% (32 cases); index 7% high and 11% (18 cases); dielectric constant κ 4% high and 24% (8 cases, and 2 with no value); Tauc gap 22% low and 29% (27 cases). Over amorphous materials of all sorts, they were 1% high and 2% for 50 bond lengths, and 1% high and 13% for 53 coordination numbers. Between like materials the Tauc gap did no better than predicting no change. There were too few cases to judge dielectric constant κ. No formation energy or thermal conductivity was compared.", "properties": {"density": {"bar": "met", "least_change_taken_as_resolved": "10%"}, "Young's modulus": {"bar": "missed, with an error in a change of 20%, against a bar of 13% and 44% for predicting no change", "least_change_taken_as_resolved": "22%"}, "refractive index": {"bar": "missed, with an error in a change of 11%, against a bar of 3.5% and 22% for predicting no change", "least_change_taken_as_resolved": "13%"}, "mean bond length": {"bar": "missed, with an error in a change of 2.7% among films, against a bar of 2% and 22% for predicting no change", "least_change_taken_as_resolved": "4%"}, "mean coordination number": {"bar": "missed, with an error in a change of 13% (15% among films), against a bar of 10% and 69% for predicting no change", "least_change_taken_as_resolved": "17%"}}, "failed": {"Tauc gap, between like materials": "an error in a change of 29%, against a bar of 9% and 24% for predicting no change"}}, "atoms_in_the_cell": {"As": 26, "Ge": 35, "Se": 39}, "density_g_per_cm3": 4.687, "youngs_modulus_gpa": 26.496, "mean_coordination": 2.98, "mean_bond_length_angstrom": 2.446, "formation_energy_ev_per_atom": -0.061, "static_dielectric_constant": 15.798, "refractive_index": 3.516, "tauc_gap_ev": 0.87, "bulk_modulus_gpa": 21.614, "shear_modulus_gpa": 10.225, "electronic_dielectric_constant": 10.726, "hse06_gap_between_levels_at_gamma_ev": 0.797, "failures": [], "structure_from_the_learned_potential": {"cubic_cell_side_angstrom": 13.971, "positions_angstrom": {"As": [[12.265, 7.261, 0.696], [2.996, 10.977, 9.132], [3.3, 3.714, 7.685], [1.266, 5.98, 10.174], [3.753, 10.66, 1.033], [1.869, 0.135, 9.353], [12.502, 3.782, 13.615], [1.091, 12.193, 8.013], [7.152, 7.276, 12.645], [11.505, 7.074, 12.239], [3.445, 8.777, 11.743], [11.025, 5.675, 2.331], [4.26, 0.235, 8.713], [10.485, 5.366, 6.404], [8.952, 1.8, 1.293], [4.981, 8.0, 13.619], [12.881, 4.493, 3.48], [4.602, 1.775, 6.812], [6.259, 6.429, 6.77], [10.118, 13.613, 1.81], [2.793, 8.825, 7.934], [0.098, 5.694, 0.003], [3.153, 11.918, 12.948], [2.503, 12.267, 5.982], [1.383, 8.691, 13.185], [4.485, 12.127, 7.483]], "Ge": [[5.8, 2.558, 12.678], [11.902, 0.859, 3.034], [10.912, 6.849, 4.524], [3.068, 8.577, 3.636], [10.479, 6.944, 8.6], [8.583, 2.054, 3.741], [0.783, 5.59, 2.38], [8.876, 10.995, 12.951], [13.23, 7.735, 5.016], [8.869, 12.572, 3.639], [2.743, 4.912, 3.702], [10.953, 12.493, 13.649], [11.542, 10.029, 9.818], [6.665, 7.09, 10.275], [2.492, 13.564, 0.947], [5.798, 12.054, 1.414], [10.219, 13.485, 10.492], [7.136, 7.865, 4.973], [2.129, 3.447, 13.597], [13.356, 12.347, 0.674], [2.265, 9.835, 5.728], [8.067, 6.234, 8.461], [8.417, 2.716, 10.066], [3.26, 6.368, 11.471], [12.703, 4.84, 7.186], [1.389, 2.37, 8.457], [0.345, 3.739, 10.265], [2.153, 3.357, 5.554], [7.028, 4.795, 12.777], [13.838, 7.598, 11.436], [13.098, 2.713, 1.814], [12.452, 11.521, 4.181], [6.647, 1.062, 0.553], [5.232, 8.596, 7.49], [6.478, 4.971, 2.764]], "Se": [[0.076, 2.401, 12.32], [5.969, 9.883, 5.576], [6.792, 12.89, 13.385], [6.126, 9.311, 9.599], [2.371, 11.731, 2.633], [10.055, 9.362, 8.125], [13.621, 8.955, 9.463], [2.949, 1.182, 5.107], [10.689, 0.644, 12.509], [7.493, 10.872, 2.66], [3.523, 6.635, 5.075], [9.885, 1.236, 8.901], [3.743, 5.844, 13.758], [1.484, 2.304, 1.82], [12.284, 10.541, 2.059], [12.155, 4.265, 9.472], [4.907, 5.451, 10.082], [11.119, 9.477, 12.155], [7.552, 3.875, 8.225], [3.552, 1.855, 12.366], [9.167, 4.254, 11.716], [4.453, 3.735, 2.495], [10.744, 2.033, 4.745], [9.402, 8.659, 4.756], [8.562, 11.832, 10.65], [0.621, 7.947, 3.0], [13.651, 13.582, 4.123], [7.991, 4.507, 1.001], [4.94, 0.242, 2.148], [7.443, 0.18, 4.694], [13.848, 2.713, 6.481], [13.568, 10.007, 5.869], [0.872, 11.072, 12.792], [7.643, 4.079, 4.64], [0.417, 6.454, 6.678], [12.186, 12.33, 9.793], [10.389, 11.9, 5.346], [6.419, 7.328, 2.745], [6.788, 1.267, 10.947]]}}, "structure_relaxed_by_dft": {"cubic_cell_side_angstrom": 13.893, "positions_angstrom": {"As": [[12.2, 7.159, 0.703], [3.029, 10.879, 9.023], [3.363, 3.683, 7.83], [1.272, 5.864, 10.162], [3.662, 10.399, 1.104], [1.879, 0.052, 9.442], [12.405, 3.763, 13.553], [1.052, 12.102, 8.028], [7.176, 7.718, 12.568], [11.416, 7.02, 12.099], [3.385, 8.786, 11.688], [10.896, 5.643, 2.314], [4.283, 0.063, 8.872], [10.424, 5.305, 6.427], [8.766, 1.748, 1.224], [4.994, 8.123, 13.518], [12.714, 4.439, 3.494], [4.843, 1.811, 7.166], [6.272, 6.499, 6.717], [10.018, 13.522, 1.758], [2.761, 8.73, 7.809], [0.151, 5.632, 0.053], [3.164, 11.78, 12.946], [2.347, 12.329, 5.949], [1.332, 8.637, 13.153], [4.413, 12.083, 7.323]], "Ge": [[5.574, 2.659, 12.585], [11.775, 0.821, 3.008], [10.832, 6.801, 4.545], [3.014, 8.6, 3.6], [10.502, 6.88, 8.582], [8.439, 1.978, 3.669], [0.758, 5.49, 2.448], [8.741, 10.895, 12.856], [13.15, 7.647, 5.027], [8.817, 12.425, 3.577], [2.753, 4.831, 3.715], [10.849, 12.414, 13.524], [11.566, 10.003, 9.79], [6.677, 7.357, 10.222], [2.431, 13.486, 0.909], [5.695, 11.814, 1.383], [10.105, 13.433, 10.412], [7.135, 7.897, 4.895], [2.127, 3.383, 13.477], [13.251, 12.282, 0.696], [2.164, 9.867, 5.673], [8.068, 6.36, 8.441], [8.352, 2.788, 10.063], [3.285, 6.361, 11.426], [12.664, 4.676, 7.103], [1.459, 2.28, 8.525], [0.317, 3.641, 10.262], [2.299, 3.267, 5.63], [6.86, 5.024, 12.581], [13.785, 7.52, 11.372], [12.987, 2.67, 1.83], [12.374, 11.431, 4.159], [6.457, 0.931, 0.362], [5.192, 8.649, 7.333], [6.464, 4.898, 2.69]], "Se": [[0.024, 2.295, 12.29], [5.901, 9.905, 5.389], [6.563, 12.588, 13.177], [6.078, 9.514, 9.375], [2.285, 11.635, 2.643], [10.135, 9.277, 8.059], [13.662, 8.932, 9.436], [3.545, 1.302, 5.178], [10.604, 0.681, 12.419], [7.553, 10.694, 2.518], [3.608, 6.607, 4.966], [9.708, 1.241, 8.813], [3.827, 5.658, 13.64], [1.443, 2.307, 1.883], [12.15, 10.463, 2.039], [12.066, 4.096, 9.38], [4.977, 5.656, 9.947], [11.114, 9.435, 12.112], [7.539, 3.991, 8.202], [3.364, 1.674, 12.229], [9.167, 4.33, 11.633], [4.389, 3.72, 2.379], [10.602, 2.038, 4.696], [9.397, 8.686, 4.756], [8.51, 11.72, 10.538], [0.6, 7.888, 2.99], [13.565, 13.49, 4.08], [7.91, 4.443, 0.897], [4.822, 0.072, 2.094], [7.349, 0.061, 4.641], [13.889, 2.523, 6.495], [13.488, 9.917, 5.914], [0.802, 11.034, 12.727], [7.446, 3.926, 4.634], [0.481, 6.296, 6.589], [12.129, 12.318, 9.776], [10.339, 11.897, 5.335], [6.54, 7.259, 2.663], [6.665, 1.348, 10.851]]}}, "run_times": ["melt and quench on a learned NEP in LAMMPS, and an anneal on PET-MAD-S 1.6, 6 runs (100 atoms): 721 to 1,103 s each on 4 vCPUs (AMD EPYC, Intel Xeon).", "r²SCAN+rVV10 relaxation in VASP, 6 runs (100 atoms): 539 to 830 s each on 16 vCPUs (AMD EPYC, Intel Xeon).", "r²SCAN response to a field in VASP, 3 runs (100 atoms): 1,935 to 3,239 s each on 16 vCPUs (AMD EPYC).", "r²SCAN+rVV10 force constants in VASP, 3 runs (100 atoms): 618 to 2,785 s each on 16 vCPUs (AMD EPYC).", "r²SCAN+rVV10 elastic constants in VASP, 6 runs (100 atoms): 888 to 2,106 s each on 16 vCPUs (AMD EPYC).", "HSE06 levels in VASP, 4 runs (100 atoms): 135 to 252 s each on 16 vCPUs (AMD EPYC, Intel Xeon).", "r²SCAN optical spectrum in VASP, 4 runs (100 atoms): 431 to 791 s each on 16 vCPUs (AMD EPYC).", "r²SCAN response to a field in VASP, with no result: 117 s on 16 vCPUs (AMD EPYC)."]}